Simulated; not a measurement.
{"material": "amorphous P₀.₇Si₀.₃O₂.₃₅ on Ge", "family": "amorphous insulators on silicon, germanium and other cubic channels", "design": {"channel": "Ge", "host": "P", "guest": "Si", "share": 0.3, "nitrogen": 0}, "what": "one periodic stack of amorphous P₀.₇Si₀.₃O₂.₃₅ and Ge(001), with two interfaces", "formula": "Ge88O110P28Si12", "method": "A stack is periodic, with two abrupt interfaces on Ge(001), and has no native oxide, interlayer, hydrogen or fixed charge. The insulator has just enough extra anions to take the electrons of the faces' cut bonds. The insulator was melted and quenched between the faces by the learned potential PET-MAD, with every mass set to 25 u, under restraints that keep the channel whole, its back bonds free of anions, the anions apart and the film unpolarised. Then r²SCAN relaxed it for up to about eight steps at one k-point, with the channel's inner planes held, and lined up the two sides by the potentials at their atoms. The insulator's edges are medians over 5 cells of the glass alone, which PET-MAD quenched and r²SCAN relaxed. They are from PBE0 with 1/ε∞ of exact exchange, in one snapshot of PET-MAD's zero-point and 300 K vibrations. The channel's edges are HSE06's at r²SCAN's lattice, with the valence edge raised as spin–orbit coupling raises r²SCAN's. The code is our DFT code, but for the channel's lattice and spin–orbit shift and the glass's ε∞, which are VASP's.", "check_against_measurements": {"summary": "This method failed its check, against internal photoemission from one group on 12 channels and photoemission from seven groups on silicon. Between channels, a change in the insulator's conduction edge over the channel's valence edge was 0.68 eV off (root mean square), where 0.5 was allowed and predicting no change gives 0.70. A change of insulator was 0.69 eV off for electrons, against 0.64, and 0.87 for holes, against 0.92. Without silica, both were about twice as far off as predicting no change. Against internal photoemission, the conduction edges of insulators other than silica lay 0.5 eV too low on silicon, on average, and 0.5 eV too high on germanium. Barriers for holes were 0.7 eV too high on average, and Al₂O₃'s and HfO₂'s on silicon 0.9 to 2.3 eV too high. Nine of the alloy channels weren't compared, SiGe among them. The channel's gap, which the barrier for electrons subtracts, is unchecked, as are the density, the permittivity and the bonds.", "properties": {}}, "caveats": ["The potential feels no long-range field, and it sets where the ions near the interface end up, and so the interface's dipole. Melting eight pairs again in r²SCAN moved their mean barriers by up to 0.7 eV, and the standard errors leave that out.", "A stack has a gap if r²SCAN gives it over 0.3 eV at its one k-point. The others are averaged in, and the mean is unsound if they are the majority.", "By our own rule, a cell is partly crystallised if its cations' strongest Bragg peak is over half a perfect crystal's. Glassy ones have 0.15 to 0.4 of it, and some lie between.", "The hybrid's gaps of these glasses can miss those of real films by about 2 eV either way. Silica's is 9.9 eV against a measured 8.9 (Afanas'ev and Stesmans, 2000)."], "this_stack": {"electron_barrier_ev": null, "hole_barrier_ev": null, "r2scan_gap_at_one_k_point_ev": 0.064}, "mean_of_all_stacks": {"electron_barrier_ev": null, "hole_barrier_ev": null, "percent_with_a_gap": 30.0}, "partly_crystallised": false, "strongest_bragg_peak_of_the_cations": 0.209, "mean_atom_of_the_channel_faces": {"bonds_to_insulator_anions": 2.188, "bonds_to_insulator_cations": 0.0, "bonds_along_the_face": 0.0, "share_with_under_four_bonds": 0.062}, "largest_force_left_ev_angstrom": 0.095, "quench_ps": 13.8, "structure_from_learned_potential": {"lattice_angstrom": [[11.361, 0.0, 0.0], [0.0, 11.361, 0.0], [0.0, 0.0, 36.836]], "sites_fractional": [["Ge", 0.0453, 0.0273, 0.3875], ["Ge", 0.2306, 0.2477, 0.3802], ["Ge", 0.9535, 0.4628, 0.3862], ["Ge", 0.2869, 0.7376, 0.3896], ["Ge", 0.5554, 0.0613, 0.3872], ["Ge", 0.7985, 0.2196, 0.3978], ["Ge", 0.5408, 0.4832, 0.3779], ["Ge", 0.702, 0.7166, 0.3994], ["Ge", 0.1073, 0.3759, 0.3448], ["Ge", 0.389, 0.1391, 0.3486], ["Ge", 0.1445, 0.8693, 0.3531], ["Ge", 0.3884, 0.6048, 0.3463], ["Ge", 0.6643, 0.3511, 0.3432], ["Ge", 0.8909, 0.1153, 0.3473], ["Ge", 0.6316, 0.8799, 0.3522], ["Ge", 0.8622, 0.6305, 0.3528], ["Ge", 0.9959, 0.2473, 0.3067], ["Ge", 0.2593, 0.0019, 0.3116], ["Ge", 0.0025, 0.7501, 0.3134], ["Ge", 0.2454, 0.498, 0.3089], ["Ge", 0.5073, 0.2595, 0.3075], ["Ge", 0.753, 0.9967, 0.3101], ["Ge", 0.502, 0.7533, 0.3105], ["Ge", 0.7552, 0.5064, 0.3078], ["Ge", 0.125, 0.125, 0.2699], ["Ge", 0.375, 0.375, 0.2699], ["Ge", 0.125, 0.625, 0.2699], ["Ge", 0.375, 0.875, 0.2699], ["Ge", 0.625, 0.125, 0.2699], ["Ge", 0.875, 0.375, 0.2699], ["Ge", 0.625, 0.625, 0.2699], ["Ge", 0.875, 0.875, 0.2699], ["Ge", 0.0, 0.0, 0.2313], ["Ge", 0.25, 0.25, 0.2313], ["Ge", 0.0, 0.5, 0.2313], ["Ge", 0.25, 0.75, 0.2313], ["Ge", 0.5, 0.0, 0.2313], ["Ge", 0.75, 0.25, 0.2313], ["Ge", 0.5, 0.5, 0.2313], ["Ge", 0.75, 0.75, 0.2313], ["Ge", 0.125, 0.375, 0.1928], ["Ge", 0.375, 0.125, 0.1928], ["Ge", 0.125, 0.875, 0.1928], ["Ge", 0.375, 0.625, 0.1928], ["Ge", 0.625, 0.375, 0.1928], ["Ge", 0.875, 0.125, 0.1928], ["Ge", 0.625, 0.875, 0.1928], ["Ge", 0.875, 0.625, 0.1928], ["Ge", 0.0, 0.25, 0.1542], ["Ge", 0.25, 0.0, 0.1542], ["Ge", 0.0, 0.75, 0.1542], ["Ge", 0.25, 0.5, 0.1542], ["Ge", 0.5, 0.25, 0.1542], ["Ge", 0.75, 0.0, 0.1542], ["Ge", 0.5, 0.75, 0.1542], ["Ge", 0.75, 0.5, 0.1542], ["Ge", 0.125, 0.125, 0.1157], ["Ge", 0.375, 0.375, 0.1157], ["Ge", 0.125, 0.625, 0.1157], ["Ge", 0.375, 0.875, 0.1157], ["Ge", 0.625, 0.125, 0.1157], ["Ge", 0.875, 0.375, 0.1157], ["Ge", 0.625, 0.625, 0.1157], ["Ge", 0.875, 0.875, 0.1157], ["Ge", 0.0026, 0.0005, 0.0781], ["Ge", 0.2591, 0.2424, 0.075], ["Ge", 0.0078, 0.4949, 0.0765], ["Ge", 0.2519, 0.7498, 0.0778], ["Ge", 0.4983, 0.999, 0.0762], ["Ge", 0.7503, 0.2512, 0.076], ["Ge", 0.5023, 0.4987, 0.0757], ["Ge", 0.7479, 0.7515, 0.0806], ["Ge", 0.1385, 0.3703, 0.0369], ["Ge", 0.3794, 0.1152, 0.0323], ["Ge", 0.1322, 0.8793, 0.0409], ["Ge", 0.3793, 0.632, 0.0389], ["Ge", 0.6226, 0.3688, 0.0349], ["Ge", 0.8782, 0.1232, 0.0404], ["Ge", 0.6507, 0.8927, 0.0422], ["Ge", 0.8783, 0.6336, 0.0452], ["Ge", 0.0195, 0.2293, 0.002], ["Ge", 0.221, 0.0119, 0.9958], ["Ge", 0.9838, 0.7738, 0.0083], ["Ge", 0.2749, 0.4936, 0.9993], ["Ge", 0.5403, 0.2043, 0.994], ["Ge", 0.7808, 0.9999, 0.9948], ["Ge", 0.5043, 0.7804, 0.011], ["Ge", 0.7596, 0.5129, 0.0059], ["O", 0.5339, 0.2016, 0.8115], ["O", 0.9648, 0.4729, 0.922], ["O", 0.4114, 0.5726, 0.7974], ["P", 0.165, 0.2329, 0.6753], ["Si", 0.322, 0.214, 0.5344], ["O", 0.1703, 0.5388, 0.9649], ["Si", 0.4727, 0.7764, 0.931], ["O", 0.8972, 0.4476, 0.9869], ["O", 0.1541, 0.5513, 0.4847], ["O", 0.91, 0.0387, 0.7151], ["P", 0.5025, 0.1604, 0.7086], ["O", 0.8196, 0.1842, 0.6667], ["P", 0.6981, 0.2473, 0.668], ["O", 0.3521, 0.0649, 0.6379], ["O", 0.1211, 0.3161, 0.772], ["O", 0.2535, 0.7345, 0.9795], ["P", 0.4454, 0.511, 0.9339], ["O", 0.0844, 0.9179, 0.8222], ["O", 0.0256, 0.5628, 0.8641], ["O", 0.161, 0.1135, 0.9037], ["O", 0.2668, 0.4967, 0.7511], ["O", 0.4885, 0.4087, 0.8437], ["O", 0.7192, 0.3386, 0.8368], ["O", 0.6533, 0.1667, 0.4058], ["O", 0.5919, 0.8281, 0.9097], ["O", 0.5564, 0.7045, 0.5034], ["O", 0.0439, 0.3492, 0.4832], ["O", 0.5551, 0.1393, 0.7479], ["O", 0.2053, 0.2256, 0.5096], ["O", 0.0292, 0.5, 0.427], ["O", 0.1865, 0.8928, 0.888], ["O", 0.8865, 0.879, 0.9941], ["O", 0.9669, 0.879, 0.7655], ["O", 0.855, 0.008, 0.4867], ["O", 0.9333, 0.3635, 0.8636], ["O", 0.9763, 0.7265, 0.8131], ["P", 0.6684, 0.6556, 0.5235], ["O", 0.1426, 0.3849, 0.8902], ["P", 0.4332, 0.7701, 0.5092], ["O", 0.1435, 0.1398, 0.4028], ["O", 0.6864, 0.9025, 0.9647], ["O", 0.086, 0.5254, 0.7965], ["O", 0.3758, 0.0667, 0.7848], ["O", 0.1579, 0.7678, 0.7749], ["O", 0.2375, 0.6842, 0.4322], ["O", 0.1723, 0.6908, 0.9155], ["O", 0.2408, 0.7114, 0.8506], ["Si", 0.9245, 0.0109, 0.7582], ["O", 0.0333, 0.7102, 0.9656], ["P", 0.4029, 0.5203, 0.7552], ["O", 0.4439, 0.2674, 0.6181], ["O", 0.9242, 0.5548, 0.4887], ["O", 0.8636, 0.5202, 0.8168], ["Si", 0.3271, 0.1864, 0.6156], ["P", 0.1622, 0.6745, 0.9574], ["O", 0.4483, 0.3945, 0.7729], ["P", 0.72, 0.9958, 0.811], ["O", 0.9827, 0.9875, 0.4307], ["O", 0.217, 0.2478, 0.6361], ["O", 0.2682, 0.9058, 0.6804], ["Si", 0.9962, 0.2518, 0.7666], ["P", 0.0603, 0.8262, 0.7945], ["O", 0.9, 0.304, 0.7945], ["P", 0.5664, 0.3086, 0.6027], ["O", 0.6635, 0.6422, 0.5622], ["P", 0.1484, 0.9933, 0.9155], ["P", 0.0309, 0.4394, 0.8821], ["O", 0.514, 0.2103, 0.9455], ["O", 0.6186, 0.1437, 0.6855], ["O", 0.3651, 0.5102, 0.9035], ["Si", 0.0388, 0.484, 0.4698], ["O", 0.569, 0.4422, 0.93], ["P", 0.811, 0.6211, 0.4789], ["P", 0.4989, 0.0974, 0.7856], ["O", 0.7735, 0.3749, 0.9357], ["O", 0.0039, 0.2323, 0.541], ["O", 0.4603, 0.8462, 0.9691], ["O", 0.1276, 0.1323, 0.9868], ["O", 0.8065, 0.6578, 0.4399], ["P", 0.3769, 0.3706, 0.4381], ["O", 0.7922, 0.031, 0.7766], ["O", 0.4356, 0.2672, 0.7026], ["Si", 0.2719, 0.6018, 0.4661], ["P", 0.2428, 0.7673, 0.8856], ["O", 0.4436, 0.1436, 0.5209], ["O", 0.5826, 0.2223, 0.8826], ["O", 0.7519, 0.8877, 0.8294], ["Si", 0.6374, 0.2251, 0.8413], ["O", 0.6027, 0.5988, 0.4049], ["O", 0.6592, 0.2373, 0.6266], ["O", 0.8704, 0.1771, 0.4398], ["P", 0.5219, 0.2604, 0.5274], ["O", 0.3624, 0.4968, 0.4559], ["O", 0.4047, 0.3352, 0.5378], ["O", 0.3403, 0.6778, 0.4975], ["O", 0.7276, 0.5519, 0.8926], ["P", 0.3167, 0.0222, 0.6774], ["O", 0.4842, 0.3851, 0.4125], ["P", 0.9057, 0.3899, 0.9491], ["O", 0.5858, 0.9935, 0.7965], ["Si", 0.8501, 0.3824, 0.8268], ["O", 0.0126, 0.9531, 0.9232], ["O", 0.3869, 0.2722, 0.4631], ["O", 0.5808, 0.2336, 0.5663], ["O", 0.1621, 0.3386, 0.6971], ["O", 0.4926, 0.6395, 0.9438], ["O", 0.6608, 0.1129, 0.9978], ["O", 0.2385, 0.127, 0.6929], ["O", 0.8028, 0.9155, 0.9073], ["P", 0.5241, 0.1361, 0.91], ["O", 0.4151, 0.8208, 0.4079], ["P", 0.6783, 0.9218, 0.9242], ["O", 0.402, 0.4545, 0.9707], ["O", 0.436, 0.0402, 0.7003], ["O", 0.7167, 0.5714, 0.9617], ["O", 0.3674, 0.7872, 0.903], ["P", 0.4129, 0.44, 0.8134], ["O", 0.7205, 0.1085, 0.8361], ["O", 0.5084, 0.0021, 0.4315], ["O", 0.4382, 0.8597, 0.4755], ["O", 0.7026, 0.5486, 0.4952], ["O", 0.2143, 0.9508, 0.951], ["O", 0.4672, 0.577, 0.7267], ["O", 0.9704, 0.2754, 0.9552], ["O", 0.8958, 0.1161, 0.8888], ["O", 0.0434, 0.17, 0.6686], ["P", 0.4985, 0.869, 0.4372], ["O", 0.6906, 0.3597, 0.6862], ["O", 0.264, 0.3619, 0.4132], ["O", 0.0426, 0.1319, 0.4784], ["O", 0.4147, 0.8264, 0.5437], ["P", 0.6971, 0.4957, 0.9265], ["O", 0.4218, 0.0672, 0.8996], ["O", 0.279, 0.4067, 0.8165], ["P", 0.8956, 0.027, 0.9167], ["Si", 0.9884, 0.5899, 0.8208], ["O", 0.606, 0.3042, 0.5013], ["O", 0.6166, 0.806, 0.4374], ["Si", 0.9282, 0.1644, 0.695], ["O", 0.2873, 0.1658, 0.5742], ["O", 0.8363, 0.3719, 0.4032], ["P", 0.0663, 0.234, 0.5067], ["O", 0.9398, 0.2641, 0.7261], ["O", 0.0099, 0.1123, 0.7744], ["O", 0.5837, 0.434, 0.5998], ["Si", 0.1851, 0.4364, 0.7829], ["P", 0.9264, 0.0714, 0.4605], ["O", 0.6364, 0.0485, 0.9164], ["O", 0.8525, 0.0688, 0.9545], ["O", 0.7833, 0.7261, 0.5065]]}, "structure_after_r2scan": {"lattice_angstrom": [[11.361, 0.0, 0.0], [0.0, 11.361, 0.0], [0.0, 0.0, 36.836]], "sites_fractional": [["Ge", 0.0455, 0.0299, 0.3852], ["Ge", 0.2292, 0.2479, 0.3776], ["Ge", 0.9577, 0.4664, 0.3807], ["Ge", 0.2827, 0.7381, 0.3879], ["Ge", 0.5488, 0.0541, 0.3845], ["Ge", 0.7864, 0.2297, 0.3896], ["Ge", 0.5352, 0.4848, 0.3775], ["Ge", 0.7043, 0.7204, 0.3933], ["Ge", 0.1071, 0.3725, 0.3419], ["Ge", 0.3868, 0.1379, 0.3478], ["Ge", 0.1445, 0.8704, 0.3521], ["Ge", 0.3818, 0.6027, 0.3467], ["Ge", 0.6572, 0.3531, 0.3433], ["Ge", 0.8921, 0.1143, 0.3455], ["Ge", 0.6285, 0.88, 0.3499], ["Ge", 0.8631, 0.6313, 0.35], ["Ge", 0.9943, 0.2445, 0.3048], ["Ge", 0.2585, 0.0022, 0.3105], ["Ge", 0.0022, 0.7513, 0.3118], ["Ge", 0.2446, 0.4968, 0.3075], ["Ge", 0.506, 0.2575, 0.3069], ["Ge", 0.7536, 0.9966, 0.3089], ["Ge", 0.4991, 0.7499, 0.31], ["Ge", 0.7532, 0.5041, 0.3072], ["Ge", 0.125, 0.125, 0.2699], ["Ge", 0.375, 0.375, 0.2699], ["Ge", 0.125, 0.625, 0.2699], ["Ge", 0.375, 0.875, 0.2699], ["Ge", 0.625, 0.125, 0.2699], ["Ge", 0.875, 0.375, 0.2699], ["Ge", 0.625, 0.625, 0.2699], ["Ge", 0.875, 0.875, 0.2699], ["Ge", 0.0, 0.0, 0.2313], ["Ge", 0.25, 0.25, 0.2313], ["Ge", 0.0, 0.5, 0.2313], ["Ge", 0.25, 0.75, 0.2313], ["Ge", 0.5, 0.0, 0.2313], ["Ge", 0.75, 0.25, 0.2313], ["Ge", 0.5, 0.5, 0.2313], ["Ge", 0.75, 0.75, 0.2313], ["Ge", 0.125, 0.375, 0.1928], ["Ge", 0.375, 0.125, 0.1928], ["Ge", 0.125, 0.875, 0.1928], ["Ge", 0.375, 0.625, 0.1928], ["Ge", 0.625, 0.375, 0.1928], ["Ge", 0.875, 0.125, 0.1928], ["Ge", 0.625, 0.875, 0.1928], ["Ge", 0.875, 0.625, 0.1928], ["Ge", 0.0, 0.25, 0.1542], ["Ge", 0.25, 0.0, 0.1542], ["Ge", 0.0, 0.75, 0.1542], ["Ge", 0.25, 0.5, 0.1542], ["Ge", 0.5, 0.25, 0.1542], ["Ge", 0.75, 0.0, 0.1542], ["Ge", 0.5, 0.75, 0.1542], ["Ge", 0.75, 0.5, 0.1542], ["Ge", 0.125, 0.125, 0.1157], ["Ge", 0.375, 0.375, 0.1157], ["Ge", 0.125, 0.625, 0.1157], ["Ge", 0.375, 0.875, 0.1157], ["Ge", 0.625, 0.125, 0.1157], ["Ge", 0.875, 0.375, 0.1157], ["Ge", 0.625, 0.625, 0.1157], ["Ge", 0.875, 0.875, 0.1157], ["Ge", 0.0016, 0.0017, 0.0782], ["Ge", 0.2556, 0.2442, 0.0743], ["Ge", 0.0054, 0.497, 0.0768], ["Ge", 0.2459, 0.7542, 0.077], ["Ge", 0.4951, 0.0001, 0.0757], ["Ge", 0.7485, 0.2515, 0.076], ["Ge", 0.4988, 0.5002, 0.0762], ["Ge", 0.7447, 0.755, 0.0806], ["Ge", 0.1308, 0.3714, 0.0361], ["Ge", 0.3742, 0.1135, 0.0305], ["Ge", 0.1213, 0.8788, 0.038], ["Ge", 0.3716, 0.6298, 0.0391], ["Ge", 0.6169, 0.3699, 0.0354], ["Ge", 0.8734, 0.1199, 0.04], ["Ge", 0.6452, 0.8929, 0.0409], ["Ge", 0.8751, 0.6356, 0.0454], ["Ge", 0.0131, 0.228, 0.0022], ["Ge", 0.2116, 0.0117, 0.9933], ["Ge", 0.9643, 0.7784, 0.0061], ["Ge", 0.2639, 0.497, 0.9993], ["Ge", 0.5375, 0.2078, 0.9946], ["Ge", 0.7693, 0.003, 0.9938], ["Ge", 0.5006, 0.7731, 0.0114], ["Ge", 0.7532, 0.5126, 0.0086], ["O", 0.4811, 0.2145, 0.806], ["O", 0.9488, 0.4687, 0.9219], ["O", 0.3556, 0.5777, 0.7852], ["P", 0.1243, 0.1846, 0.6819], ["Si", 0.2772, 0.2312, 0.5387], ["O", 0.1599, 0.5402, 0.9643], ["Si", 0.4579, 0.7771, 0.9319], ["O", 0.8896, 0.4514, 0.9875], ["O", 0.1433, 0.5494, 0.4816], ["O", 0.8436, 0.0423, 0.719], ["P", 0.4529, 0.135, 0.7051], ["O", 0.7723, 0.1936, 0.6681], ["P", 0.6458, 0.2453, 0.6718], ["O", 0.3252, 0.0628, 0.6341], ["O", 0.0509, 0.3252, 0.7777], ["O", 0.2313, 0.7376, 0.9815], ["P", 0.4314, 0.5082, 0.934], ["O", 0.9927, 0.9275, 0.8324], ["O", 0.9732, 0.5682, 0.8635], ["O", 0.1471, 0.1117, 0.9018], ["O", 0.188, 0.4988, 0.747], ["O", 0.4398, 0.422, 0.8331], ["O", 0.658, 0.347, 0.8421], ["O", 0.6497, 0.1569, 0.4016], ["O", 0.5763, 0.8299, 0.9108], ["O", 0.5356, 0.6637, 0.4928], ["O", 0.0342, 0.3454, 0.473], ["O", 0.5013, 0.1257, 0.745], ["O", 0.1701, 0.2241, 0.5103], ["O", 0.0351, 0.5075, 0.4209], ["O", 0.1739, 0.892, 0.8852], ["O", 0.8495, 0.8612, 0.9894], ["O", 0.9153, 0.8867, 0.7687], ["O", 0.8209, 0.0097, 0.4756], ["O", 0.8783, 0.37, 0.8644], ["O", 0.9044, 0.7337, 0.8153], ["P", 0.6461, 0.6046, 0.5112], ["O", 0.0996, 0.3836, 0.8785], ["P", 0.4342, 0.7542, 0.5051], ["O", 0.1435, 0.1416, 0.4012], ["O", 0.6536, 0.9386, 0.9626], ["O", 0.0219, 0.5417, 0.7951], ["O", 0.3155, 0.0801, 0.7823], ["O", 0.1033, 0.79, 0.7885], ["O", 0.2256, 0.6925, 0.4305], ["O", 0.1578, 0.6952, 0.9162], ["O", 0.2332, 0.7035, 0.8518], ["Si", 0.8604, 0.014, 0.7622], ["O", 0.0147, 0.7057, 0.965], ["P", 0.3261, 0.5149, 0.7457], ["O", 0.3916, 0.2829, 0.6207], ["O", 0.9148, 0.5497, 0.4808], ["O", 0.8011, 0.5257, 0.8186], ["Si", 0.2832, 0.1916, 0.6195], ["P", 0.1454, 0.6758, 0.9579], ["O", 0.3721, 0.3916, 0.7646], ["P", 0.6527, 0.0017, 0.8149], ["O", 0.9736, 0.9889, 0.4266], ["O", 0.1717, 0.2304, 0.6442], ["O", 0.269, 0.8636, 0.6624], ["Si", 0.9299, 0.2578, 0.7698], ["P", 0.9922, 0.8393, 0.8028], ["O", 0.8266, 0.3099, 0.7955], ["P", 0.5137, 0.3363, 0.6094], ["O", 0.6365, 0.5605, 0.5475], ["P", 0.1324, 0.9911, 0.9129], ["P", 0.9867, 0.4413, 0.8787], ["O", 0.5204, 0.2138, 0.9453], ["O", 0.5732, 0.1284, 0.6832], ["O", 0.3505, 0.5, 0.9039], ["Si", 0.0327, 0.4834, 0.4634], ["O", 0.5564, 0.4426, 0.9302], ["P", 0.802, 0.614, 0.47], ["P", 0.4401, 0.1035, 0.7838], ["O", 0.7584, 0.3766, 0.9386], ["O", 0.9582, 0.2582, 0.5323], ["O", 0.4453, 0.8394, 0.9711], ["O", 0.1223, 0.1355, 0.9854], ["O", 0.8123, 0.6728, 0.4338], ["P", 0.369, 0.3791, 0.4356], ["O", 0.727, 0.0198, 0.7798], ["O", 0.3767, 0.2327, 0.6955], ["Si", 0.2588, 0.6074, 0.464], ["P", 0.2306, 0.7659, 0.8856], ["O", 0.4058, 0.1728, 0.5265], ["O", 0.502, 0.214, 0.8791], ["O", 0.6751, 0.8999, 0.8376], ["Si", 0.5711, 0.2361, 0.8401], ["O", 0.6065, 0.6027, 0.4001], ["O", 0.6088, 0.2579, 0.6304], ["O", 0.8642, 0.1824, 0.4315], ["P", 0.4715, 0.2973, 0.5321], ["O", 0.3526, 0.5074, 0.4519], ["O", 0.3468, 0.3608, 0.5411], ["O", 0.3205, 0.684, 0.4964], ["O", 0.7172, 0.5584, 0.8967], ["P", 0.2906, 0.9866, 0.6686], ["O", 0.4875, 0.3908, 0.4147], ["P", 0.8922, 0.3894, 0.9505], ["O", 0.5198, 0.0001, 0.7992], ["Si", 0.7874, 0.3887, 0.8293], ["O", 0.9969, 0.95, 0.9191], ["O", 0.3587, 0.2805, 0.4606], ["O", 0.5362, 0.2801, 0.5702], ["O", 0.137, 0.2625, 0.7126], ["O", 0.4765, 0.638, 0.9426], ["O", 0.671, 0.1363, 0.9993], ["O", 0.1838, 0.0574, 0.686], ["O", 0.7847, 0.9174, 0.9078], ["P", 0.4962, 0.131, 0.9125], ["O", 0.4178, 0.8113, 0.4044], ["P", 0.6574, 0.9332, 0.9217], ["O", 0.3908, 0.4539, 0.9714], ["O", 0.3976, 0.0097, 0.6966], ["O", 0.6976, 0.5707, 0.9656], ["O", 0.3522, 0.7908, 0.9043], ["P", 0.3555, 0.4504, 0.8048], ["O", 0.6599, 0.1228, 0.8352], ["O", 0.4981, 0.9975, 0.4287], ["O", 0.4404, 0.8466, 0.4721], ["O", 0.6941, 0.5267, 0.4765], ["O", 0.1922, 0.9462, 0.9492], ["O", 0.3791, 0.5603, 0.7132], ["O", 0.9557, 0.2744, 0.9563], ["O", 0.8759, 0.1172, 0.8876], ["O", 0.9931, 0.1499, 0.6731], ["P", 0.4987, 0.8637, 0.4339], ["O", 0.6281, 0.3448, 0.6957], ["O", 0.2697, 0.3745, 0.4055], ["O", 0.0146, 0.129, 0.4767], ["O", 0.4448, 0.8073, 0.5403], ["P", 0.6836, 0.4982, 0.9296], ["O", 0.3982, 0.0495, 0.917], ["O", 0.2227, 0.427, 0.8136], ["P", 0.8809, 0.0269, 0.9152], ["Si", 0.9245, 0.5976, 0.8215], ["O", 0.5483, 0.3475, 0.5049], ["O", 0.6199, 0.8093, 0.4329], ["Si", 0.8747, 0.1639, 0.6982], ["O", 0.2369, 0.1841, 0.5779], ["O", 0.8411, 0.3787, 0.3984], ["P", 0.0349, 0.2402, 0.5015], ["O", 0.8867, 0.2681, 0.7276], ["O", 0.9403, 0.1189, 0.7785], ["O", 0.5238, 0.4621, 0.6124], ["Si", 0.118, 0.4474, 0.7829], ["P", 0.905, 0.0743, 0.4537], ["O", 0.6162, 0.0537, 0.906], ["O", 0.8488, 0.0665, 0.9542], ["O", 0.7581, 0.6947, 0.5024]]}, "definitions": "The barrier for holes is the channel's valence edge less the insulator's, and that for electrons is the insulator's conduction edge less the channel's. By our own rule, the glass's valence edge passes over one filled level for every 20 anions, which in oxides usually puts it 0.2 to 0.7 eV under the highest, and with nitrogen can put it further. Its conduction edge passes over up to as many empty levels that are spread over fewer than ten atoms.", "notes_on_the_results": {"why_null": "Most of this design's stacks have no gap, so charge can cross their interfaces and pin the line-up. The mean barriers are left null, as are those of each stack with no gap."}, "run_times": ["r²SCAN and HSE06 on the channel's crystal in our DFT code (8 atoms): 44 s on 16 vCPUs (Intel Xeon).", "melt, quench and vibrations of the glass with PET-MAD, 6 runs (114 atoms): 2,326 to 2,442 s each on 4 vCPUs (AMD EPYC).", "r²SCAN relaxation of the glass in our DFT code, 5 runs (114 atoms): 423 to 877 s each on 16 vCPUs (AMD EPYC, Intel Xeon).", "levels of the glass in our DFT code, once with HSE06 and twice with dielectric-dependent PBE0, 5 runs (114 atoms): 280 to 1,039 s each on 16 vCPUs (AMD EPYC, Intel Xeon).", "r²SCAN relaxation of the glass in our DFT code, with no result: 3,830 s on 16 vCPUs (AMD EPYC).", "melt and quench of the insulator on the channel with PET-MAD, 10 runs (238 atoms): 823 to 1,501 s each on 16 vCPUs (AMD EPYC, Intel Xeon).", "r²SCAN relaxation of the stack in our DFT code, 10 runs (238 atoms): 347 to 619 s each on 16 vCPUs (AMD EPYC, Intel Xeon)."]}